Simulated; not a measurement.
{"formula": "Rb2YTe3O12", "space_group": "R-3m", "property": "relaxed structure and formation energy", "method": {"name": "r²SCAN", "program": "our DFT code", "known_error": "On oxides and halides in our tests, it missed measured formation enthalpies by 0.07 eV per atom and volumes by 1% on average. Its competing phases and elements may have used any of our builds. Put on one zero, their energies agreed within 0.13 meV per atom in nine of ten, but about one magnetic run in fifty ended in another state."}, "notes": ["A learned potential took the relaxation's first steps, and DFT finished it. No distortion of lower symmetry was looked for, except any that an order of spins or orbitals brings, so the crystal may be unstable against one.", "The values with spin–orbit coupling rest on a further run, with no atom moved and the spins started along c. All the others leave it out. In our tests on six compounds, our DFT code and VASP differed by 0.01 eV per atom on average in the coupling's effect on the formation energy.", "The hull is built from a list of measured and predicted phases of these elements, in the same method. Most of those were relaxed by a learned potential and then loosely by DFT, which in a few left the potential's cell as it was.", "In our tests the cohesive energies of 22 transition metals missed by 0.4 eV per atom on average, and a compound carries its elements' errors in proportion.", "The states at the Fermi level are averaged over about 0.1 eV.", "A label such as O1 counts that element's sites, in the structure's order.", "The formation energy is relative to bcc Rb, hcp Y (ferromagnetic in r²SCAN, unlike the real metal; the moments lower that metal by about 40 meV per Y atom), trigonal Te and O₂ molecules.", "Our list of phases has no other structure of this formula, so none was compared.", "Without a U, r²SCAN can turn an insulating oxide or halide with moments into a metal.", "r²SCAN can give a metal moments that are too large, or that the real one lacks, and can choose the wrong order."], "caution": "Some of these results are doubtful; see the notes after them.", "values": {"formation_energy_eV_per_atom": -1.605, "energy_above_hull_meV_per_atom": 47, "cohesive_energy_eV_per_atom": 4.19, "band_gap_eV": 0.0, "states_at_fermi_level_per_eV_per_atom": 0.33, "unenhanced_sommerfeld_coefficient_mJ_per_K2_per_mol_of_atoms": 0.78, "density_g_per_cm3": 4.82, "volume_Å3_per_atom": 15.98, "magnetic_order": "ferromagnetic", "kind_of_order_is_decided_in_this_method": false, "net_moment_μB_per_formula_unit": 1.0, "formation_energy_with_spin_orbit_eV_per_atom": -1.593, "band_gap_with_spin_orbit_eV": 0.0, "states_at_fermi_level_with_spin_orbit_per_eV_per_atom": 0.33, "dimensions_of_bonding": 3, "is_polar": false, "nearest_neighbours_Å": {"Te–O": 1.86, "Y–O": 2.23, "Rb–O": 3.19}, "neighbours": {"Rb": "15 O at 3.19 to 3.69 Å [3 more O at 4.05 Å]", "Y": "6 O at 2.23 Å [YO₆ octahedron]", "Te": "6 O (2 at 1.86 and 4 at 1.95 Å) [TeO₆ octahedron, angles 84 to 96°]", "O1": "2 Te at 1.95 Å (140° apart) and 2 Rb at 3.23 and 3.58 Å", "O2": "1 Te at 1.86 Å, 1 Y at 2.23 Å and 3 Rb (1 at 3.19 and 2 at 3.69 Å)"}, "lowest_mixture_of_other_formulas": [{"formula": "RbYTe2O8", "space_group": "C2/c", "share_of_atoms": 0.667, "formation_energy_eV_per_atom": -1.858, "structure_is_by_analogy": true}, {"formula": "Rb2Te2O7", "space_group": "Pbam", "share_of_atoms": 0.306, "formation_energy_eV_per_atom": -1.35, "structure_is_by_analogy": true}, {"formula": "O2", "space_group": "C2/m", "share_of_atoms": 0.028, "formation_energy_eV_per_atom": -0.028, "structure_is_from": "the Materials Project"}], "energy_above_that_mixture_meV_per_atom": 47}, "structure": {"cell": {"a": 7.32, "c": 18.592}, "sites": [["Rb", "6c", 0, 0, 0.3794], ["Y", "3a", 0, 0, 0], ["Te", "9d", 0.5, 0, 0.5], ["O", "18h", 0.1316, 0.8684, 0.1809], ["O", "18h", 0.1452, 0.8548, 0.9322]], "relaxed_in": "r²SCAN", "before_relaxation": {"source": "a calculated one from the Alexandria database", "space_group": "R-3m", "cell": {"a": 7.419, "c": 18.806}, "sites": [["Rb", "6c", 0, 0, 0.3782], ["Y", "3a", 0, 0, 0], ["Te", "9d", 0.5, 0, 0.5], ["O", "18h", 0.1327, 0.8673, 0.1824], ["O", "18h", 0.1444, 0.8556, 0.9324]]}}, "notes_on_the_results": {"notes": ["Through its 6 O, Y shares corners with 6 Te. Through its 6 O, Te shares corners with 2 Y and 4 Te (Te–O–Te 140°). That count leaves out Rb.", "The magnetic order is undecided, since the lowest states are too close to rank with confidence.", "Its Fermi level lies about 0.2 eV below a gap of about 2.3 eV, with 1 hole between them for every 18 atoms."]}, "run_times": {"relaxation_and_ground_state": ["The learned potential PET-MAD, first guess at the structure, which DFT may not use (18 atoms): 12 s on 4 vCPUs (AMD EPYC).", "Our DFT code, r²SCAN single point, 7 runs (18 atoms): from 21 s to 82 s (both of those: 98 k-points, spin-polarised, light settings) on 4 vCPUs (Intel Xeon), summing to 5.0 min.", "Our DFT code, r²SCAN single point, 5 runs: from 10 s (18 atoms, 7×7×7 k-mesh) to 36 s (18 atoms, 98 k-points, spin-polarised, light settings) on 16 vCPUs (Intel Xeon), summing to 1.9 min.", "Our DFT code, r²SCAN relaxation (18 atoms, 5×5×5 k-mesh, spin-polarised, 7 steps): 13 s on 16 vCPUs (Intel Xeon).", "Our DFT code, r²SCAN single point with band energies, 2 runs (18 atoms, 7×7×7 k-mesh, spin-polarised): 22 s (bands at 17 k-points) and 24 s (bands at 101 k-points) on 16 vCPUs (Intel Xeon).", "Our DFT code, r²SCAN single point with density of states (18 atoms, 4×4×4 k-mesh, 8×8×8 k-mesh for the density of states, spin-polarised): 17 s on 16 vCPUs (Intel Xeon).", "Our DFT code, r²SCAN+SOC single point with density of states (18 atoms, 4×4×4 k-mesh, 8×8×8 k-mesh for the density of states): 53 s on 16 vCPUs (Intel Xeon).", "Together these used 86 vCPU-minutes."]}}